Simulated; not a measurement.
{"step": "Al(N(CH3)2)(Cp)* → Al(N(CH3)2)* + (Cp)*", "abbreviations": {"Cp": "cyclopentadienyl, C5H5"}, "face": "η₂-CuAl(001)", "about": "Part of a network of reactions for the thermal atomic layer deposition of CuAl on itself. The slab was cut from the crystal at rev-vdW-DF2's lattice (a = 12.064, b = 4.085, c = 6.914 Å), and is 11.3 Å thick, with its lowest 70% of atoms held and Al and Cu outermost. That cell is monoclinic, with β = 124.9°. In rev-vdW-DF2 it had the lowest surface energy of 43 endings of 6 low-index faces that aren't polar, each in its smallest cell, at chemical potentials midway between those of the film's equilibria with its two neighbouring solids. In rev-vdW-DF2's tests of this slab with Cl, CO and an adatom, a finer k-mesh than the energies' moved an energy of adsorption by up to 0.02 eV (1.6%), a wider cell (where the site was the same) by 0.01 eV (1.1%), and more held layers by 0.05 eV (3.6%), where the percentages are of those energies' mean size. The film is taken to be this form of the crystal, though it may grow in another, or be amorphous.", "method": "Plane-wave PAW DFT in our DFT code. rev-vdW-DF2 made the structures and vibrations, from starts that learned potentials proposed, and r²SCAN+rVV10, optB88-vdW and RPBE are single points on those structures. optB88-vdW is close kin to rev-vdW-DF2, so their agreement shows little, and RPBE has no dispersion, so it binds large fragments too weakly. A star marks what is adsorbed. Each fragment is alone in its cell on a clean face, where a film that grows is crowded and rough. Energies are electronic, with no zero-point energy unless they say so. The slab is Al60Cu55, with its lowest 80 atoms held, in a cell of 1.23 nm² by 30 Å, with a dipole correction. Its k-mesh is 2×2 shifted for structures and 3×3 shifted for energies, which are extrapolated from a Gaussian smearing of 0.2 eV. Each energy had a search for lower electronic states. rev-vdW-DF2's also tested for a magnet, and the other methods have spin only where it found one. Wavenumbers are with the slab held still, so by the reduced mass the stretch of a bond to one of its atoms is too low, by up to about half where that atom is much the lighter. Reactants and products are each at their lowest found, and apart, from runs that aren't among those timed here. Atoms count as bonded within 1.22 times the sum of their covalent radii plus 0.1 Å, and hollows of different stacking aren't told apart.", "search": "The learned potential PET-MAD began 32 scans, and refined the lowest, which it also tried at 24 other places. Another learned potential climbed from 32 copies of the lowest tops. DFT tried 3 of the lowest paths, and a lower one may exist. Moves between sites and conformers are taken to be faster than the step. One calculator jumped between all these structures, which is the likely cause of any warning on its trajectory's energy.", "known_errors": ["Against 15 barriers of small molecules on Ru, Rh, Ir and NiAl, derived from measurements (three are those of functionals that match molecular beams, one of them RPBE), the mean absolute error was 0.41 eV (46% of the mean size) in rev-vdW-DF2, 0.50 (55%) in r²SCAN+rVV10, 0.35 (39%) in optB88-vdW and 0.16 (18%) in RPBE. On average rev-vdW-DF2 put the 7 from the gas 0.56 eV (77%) too low, the 5 splittings on the surface 0.29 eV (31%) too low and the 3 recombinations 0.28 eV (22%) too high. In rev-vdW-DF2, 29 differences between them of over 0.2 eV (0.87 on average) were 58% off, and 86% had the right sign. So rev-vdW-DF2 missed our pass mark (0.2 eV and 25%, with differences under 50% off and 85% right in sign). RPBE met it. Trends between faces are barely tested. No measured case had a halogen, a precursor or a large ligand, or was on Mo or a silicide.", "In all 26 whole reactions that were checked against tabulated enthalpies (of metal halides, carbonyls and RuO₄), all four methods put the way from the gaseous precursor to the film too far uphill, by a mean 1.6 to 1.9 eV a molecule (47% to 57% of the mean size). Their spread doesn't show this error, and how it's shared among the steps is unknown.", "A random 162 steps were searched again on PET-MAD alone, about three times as hard and from another seed. In rev-vdW-DF2 its top was over 0.1 eV lower (about 14% of a typical barrier) in 24, and that much higher in 11. Only 10 of the lower ones were converged saddles that lead to the products, and those were at most 0.5 eV lower.", "As a test of the program alone, VASP made r²SCAN+rVV10 single points on the same structures for 1099 steps of smaller fragments without spin. Its barriers differed from our DFT code's by a mean 0.004 eV (0.6% of their mean size), and by at most 0.03."], "outcome": "The top is a saddle that was converged on DFT's forces, with a negative curvature along its mode. DFT relaxations from its two sides gave the structures before and after it. Those could stop at 0.05 eV/Å, so either may be a shelf and no true minimum.", "top_above_the_reactants_eV": {"rev-vdW-DF2": 0.49, "r²SCAN+rVV10": 0.53, "optB88-vdW": 0.53, "RPBE": 0.58, "range": "0.09 eV, 17% of their mean size (0.04 eV without RPBE)"}, "reaction_energy_eV": {"rev-vdW-DF2": -0.16, "r²SCAN+rVV10": -0.13, "optB88-vdW": -0.14, "RPBE": -0.02, "range": "0.14 eV, 124% of their mean size (0.03 eV without RPBE)", "signs": "too near zero to tell"}, "rates": {"about": "By transition-state theory, at kT/h over the highest in free energy of the top and the two sides, with no tunnelling, diffusion or count of equivalent paths. Where two fragments meet, a constant is per site, and is to be multiplied by both coverages. The adsorbate's atoms vibrate harmonically on a rigid slab, with imaginary modes and those under 50 cm⁻¹ raised to that, which understates the entropy of what is loosely bound.", "°C": [200, 300, 400], "forward": {"rev-vdW-DF2_zero_point_change_to_the_top_eV": -0.03, "rev-vdW-DF2_prefactor_over_the_top_at_300_°C_per_s": "1.2e+12", "log10_rate_constant_per_s": {"rev-vdW-DF2": [7.2, 8.0, 8.7], "r²SCAN+rVV10": [6.7, 7.7, 8.4], "optB88-vdW": [6.7, 7.7, 8.4], "RPBE": [6.2, 7.2, 7.9], "range": [1.0, 0.8, 0.8], "range_without_RPBE": [0.5, 0.3, 0.3]}}, "backward": {"rev-vdW-DF2_zero_point_change_to_the_top_eV": -0.02, "rev-vdW-DF2_prefactor_over_the_top_at_300_°C_per_s": "1.4e+12", "log10_rate_constant_per_s": {"rev-vdW-DF2": [5.5, 6.7, 7.5], "r²SCAN+rVV10": [5.4, 6.6, 7.4], "optB88-vdW": [5.3, 6.5, 7.3], "RPBE": [5.9, 7.0, 7.8], "range": [0.6, 0.5, 0.5], "range_without_RPBE": [0.2, 0.2, 0.2]}}}, "in_rev-vdW-DF2": {"apart": {"Al(N(CH3)2)(Cp)*": "Al to 3 Al and 2 Cu; N to 1 Al", "Al(N(CH3)2)*": "Al to 3 Al and 2 Cu; N to 1 Al", "(Cp)*": "C to 1 Al"}, "along_the_path": {"before": {"eV_against_the_top_on_the_structures_mesh": -0.34, "parting_Al1–C15_Å": 2.1, "bonded": "Al to 3 Al and 2 Cu; N to 1 Al"}, "top": {"eV_against_the_top_on_the_structures_mesh": 0.0, "parting_Al1–C15_Å": 2.56, "bonded": "Al to 3 Al and 2 Cu; N to 1 Al; C to 1 Al"}, "after": {"eV_against_the_top_on_the_structures_mesh": -0.14, "parting_Al1–C15_Å": 3.62, "bonded": "Al to 3 Al and 2 Cu; N to 1 Al; C to 1 Al"}}, "at_the_top": {"bonds_to_the_slab_Å": {"Al1–Cu(s)": [2.6, 2.83], "Al1–Al(s)": [2.67, 2.73, 2.77], "N6–Al(s)": [2.02], "C11–Al(s)": [2.3]}, "own_bonds_Å": {"Al1–N6": 2.0, "C2–N6": 1.48, "N6–C7": 1.48, "C11–C13": 1.43, "C13–C15": 1.41, "C15–C17": 1.44, "C11–C19": 1.45, "C17–C19": 1.39}, "bader_charge_e": -0.62, "bader_charges_e": {"Al1": 0.95, "C2": 0.29, "N6": -1.5, "C7": 0.3, "C11": -0.37, "C13": -0.05, "C15": -0.24, "C17": -0.06, "C19": -0.08}, "work_function_eV": {"clean": 4.09, "with_it": 3.61}, "d_band_centre_of_the_bonded_atoms_when_clean_eV": -3.68, "largest_move_of_a_slab_atom_Å": 0.38, "wavenumbers_cm-1": "45i 60 93 112 120 135 152 164 187 196 205 215 238 279 299 338 422 493 570 580 683 696 735 803 814 840 856 892 970 993 1014 1036 1048 1075 1094 1098 1131 1200 1231 1323 1345 1379 1392 1406 1419 1431 1437 1439 1448 2882 2896 2937 2949 3003 3017 3049 3066 3097 3125 3143", "structure_Å": "Al1 0.00 0.00 1.54; C2 -2.66 0.48 2.70; H3 -2.88 -0.45 2.16; H4 -2.45 0.23 3.76; H5 -3.56 1.12 2.67; N6 -1.51 1.18 2.10; C7 -1.23 2.36 2.94; H8 -0.98 2.05 3.97; H9 -0.39 2.93 2.53; H10 -2.11 3.03 2.98; C11 3.57 1.87 2.48; H12 4.29 2.69 2.50; C13 2.23 2.01 2.95; H14 1.70 2.96 3.05; C15 1.72 0.73 3.28; H16 0.83 0.56 3.89; C17 2.79 -0.21 3.09; H18 2.73 -1.29 3.28; C19 3.91 0.47 2.64; H20 4.89 0.04 2.45; Cu(s) -0.20 -0.04 -1.29; Al(s) -1.62 1.69 0.14; Al(s) 2.08 -0.37 -0.26; Cu(s) 0.95 1.81 -0.08; Al(s) -1.22 -2.05 0.34; Al(s) 3.44 2.02 0.19"}}, "run_times": ["a search for a fragment's poses with the learned potential PET-MAD (135 atoms): 1,629 s on 16 vCPUs (Intel Xeon).", "a search for a step's saddles with the learned potential PET-MAD (135 atoms): 1,771 s on 16 vCPUs (AMD EPYC).", "rev-vdW-DF2 search for a saddle and its ends in our DFT code, with the learned potential PET-MAD choosing the steps (135 atoms): 1,633 s on 16 vCPUs (Intel Xeon).", "rev-vdW-DF2 relaxation of a slab in our DFT code (115 atoms): 109 s on 16 vCPUs (Intel Xeon).", "rev-vdW-DF2 single point on a slab in our DFT code, with a search for lower electronic states, 3 runs (115 to 135 atoms): 36 to 930 s each on 16 vCPUs (AMD EPYC, Intel Xeon).", "r²SCAN+rVV10 single point on a slab in our DFT code, with a search for lower electronic states, 2 runs (115 to 135 atoms): 228 to 274 s each on 16 vCPUs (AMD EPYC).", "optB88-vdW single point on a slab in our DFT code, with a search for lower electronic states, 2 runs (115 to 135 atoms): 64 to 135 s each on 16 vCPUs (AMD EPYC, Intel Xeon).", "RPBE single point on a slab in our DFT code, with a search for lower electronic states, 2 runs (115 to 135 atoms): 48 to 85 s each on 16 vCPUs (AMD EPYC).", "searches for saddles and their ends with a learned potential, and not DFT (135 atoms): 37 s on one shared H100.", "rev-vdW-DF2 force constants of an adsorbate by finite differences in our DFT code, 4 runs (135 atoms): 722 to 2,653 s each on 16 vCPUs (AMD EPYC, Intel Xeon)."]}